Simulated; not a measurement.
{"formula": "Na3Sr3GaAs4", "space_group": "P6_3mc", "property": "electric field gradients and quadrupole couplings", "method": {"name": "r²SCAN+rVV10", "program": "dft", "known_error": "In our tests on 74 crystals, 83 quadrupole couplings of various elements lay typically 10% from the measured ones, and within 25% four times in five, though small ones can be far off."}, "notes": ["The gradients are for atoms at rest. Vzz is the tensor's principal value of largest size. A coupling is the size of eQVzz/h, for the isotope's tabulated quadrupole moment Q (Stone, IAEA, INDC(NDS)-0833, 2021). A site's number counts its element's sites in the structure's order."], "caution": "Some of these results are doubtful; see the notes after them.", "values": {"sites": {"Na": {"Vzz_1e21_V_per_m2": 1.06, "asymmetry": 0.86, "isotope": "23Na", "quadrupole_coupling_size_MHz": 2.67, "highest_NQR_line_MHz": 1.49}, "Sr": {"Vzz_1e21_V_per_m2": -2.71, "asymmetry": 0.98, "isotope": "87Sr", "quadrupole_coupling_size_MHz": 20.0, "highest_NQR_line_MHz": 3.06}, "Ga": {"Vzz_1e21_V_per_m2": 3.0, "asymmetry": 0.0, "isotope": "69Ga", "quadrupole_coupling_size_MHz": 12.4, "highest_NQR_line_MHz": 6.2}, "As1": {"Vzz_1e21_V_per_m2": 9.37, "asymmetry": 0.0, "Vzz_axis": "along c (towards a neighbouring Ga)", "isotope": "75As", "quadrupole_coupling_size_MHz": 70.5, "highest_NQR_line_MHz": 35.2}, "As2": {"Vzz_1e21_V_per_m2": 15.2, "asymmetry": 0.05, "Vzz_axis": "towards a neighbouring Ga", "isotope": "75As", "quadrupole_coupling_size_MHz": 114, "highest_NQR_line_MHz": 57.0}}}, "structure": {"cell": {"a": 9.558, "c": 7.522}, "sites": [["Na", "6c", 0.1354, 0.8646, 0], ["Sr", "6c", 0.4782, 0.5218, 0.3306], ["Ga", "2b", "1/3", "2/3", 0.7042], ["As", "2b", "1/3", "2/3", 0.0473], ["As", "6c", 0.1887, 0.8113, 0.6098]], "relaxed_in": "r²SCAN+rVV10", "starting_structure": "a measured one from the Crystallography Open Database"}, "ground_state": {"method": "r²SCAN+rVV10", "program": "dft", "energy_above_hull_meV_per_atom": 0, "magnetic_order": "none"}, "notes_on_the_results": {"notes": ["By Löwdin's projections, As1's p orbital along the axis of Vzz holds 1.21 electrons, and the two across it 1.45 each on average; As2's p orbital along the axis of Vzz holds 1.23 electrons, and the two across it 1.49 each on average. These counts move charge from anions to cations, so they compare only between sites with like neighbours, and to about 0.03 electron. In our tests such counts followed large changes of a gradient, but not always those of about 10%.", "Where the asymmetry is near 1, Vzz's sign and axis say little.", "The remaining notes are on the crystal's structure and ground state.", "At its size, the gap in r²SCAN+rVV10 is typically 20 to 40% too narrow, by our tests, and can be under half the real one."]}, "run_times": {"this_property": ["r²SCAN+rVV10 single point with electric field gradients (22 atoms, 80 k-points): 47 s on 4 vCPUs (AMD EPYC).", "r²SCAN+rVV10 single point (22 atoms, 80 k-points): 85 s on 4 vCPUs (AMD EPYC).", "Together these used 8.8 vCPU-minutes."]}}